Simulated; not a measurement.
{"reaction": "V(NtBu)F3 → V(NtBu)F2 + F", "what": "Loss of F from (tert-butylimido)trifluorovanadium as a radical, in the gas", "ligands": {"NtBu": "tert-butylimido"}, "about": "Each species is calculated as one uncharged molecule in vacuum, in its lowest form found, whatever its form in a real solid, liquid or vapour. Molecules are chosen to fill series, and some have never been made.", "series": ["Loss of F from M(NtBu)F3 as a radical, in the gas", "Loss of X from V(NtBu)X3 as a radical, in the gas"], "method": {"program": "The DFT code, in Gaussian basis sets, with all electrons and scalar relativity (X2C).", "structures": "Shapes, conformers and spins were searched with the learned potential OrbMol-v2. The lowest few of each spin were then relaxed in PBE0-D3(BJ), which also gave the harmonic vibrations. That used x2c-TZVPPall on C and H, and the energies' basis on other atoms.", "energies": "Single points on those structures, each with a search for lower electronic states, in x2c-TZVPPall (quadruple zeta from K on) with added diffuse functions, and with no counterpoise correction. Open shells are unrestricted, and so is a singlet where that lowers it. Each species has the spin that is lowest in ωB97M-V, which is the main method. ωB97M(2) is a double hybrid. Its second-order term can fail badly for a partly filled d shell, above all in the first row.", "CCSD(T)": "On restricted Hartree–Fock orbitals, in x2c-TZVPPall, plus MP2's change on going to x2c-QZVPPall with added diffuse functions. Hf to Hg instead have cc-pwCVTZ-PP and cc-pwCVQZ-PP, with core potentials. The valence is correlated, with any shells just under it, and the rest is frozen. It isn't extrapolated to a complete basis.", "thermal_terms": "An ideal gas at 1 bar, of rigid rotors with PBE0-D3(BJ)'s unscaled harmonic vibrations. The entropy of modes under about 100 cm⁻¹ is damped by Grimme's formula. Only one conformer counts, so entropies and free energies of floppy molecules are rough. All the methods share these terms, and the spin–orbit shift.", "charges_and_bond_orders": "Intrinsic charges and spin populations come from the DFT code's own form of intrinsic atomic orbitals, and bond orders are Wiberg–Mayer indices in similar orbitals.", "spin_orbit_coupling": "Only degenerate radicals' first-order lowering is counted, from their PBE0 orbitals, or for a free atom from the DFT code's built-in PBE atom."}, "check_against_measurements": "On 30 measured transition metals' bond enthalpies (nearly all to F, Cl or methyl, and none of them to Zr or Hf), ωB97M-V is off by a mean of 18 kJ/mol (4.8%), and passes the marks that were set beforehand. Its changes between like molecules are 23% off, and 47 of the 49 clear ones have the right sign. The other methods' mean errors are PBE0-D3(BJ) 3.7%, r²SCAN-D4 6.2%, ωB97M(2) 5.3%, CCSD(T) 3.8% on 25. CCSD(T)'s leaves out 1 case with a free Cu atom or opposed spins, withheld by a rule made after this check showed that such values can be far off.", "check_of_the_search": "Of 139 random reactions that were searched again, with 2.5 times the effort and other random starts, 0 of 263 species and 2 of 32 saddles came out over 4 kJ/mol lower. The largest fall in a barrier was 41 kJ/mol (13%). The reaction enthalpies moved by a mean of 0.1 kJ/mol (0.04%). That leaves out 1 whose repeat hadn't ended.", "products_less_reactants": {"enthalpy_at_298_K_kJ_per_mol": {"ωB97M-V": 474.6, "PBE0-D3(BJ)": 478.3, "r²SCAN-D4": 526.5, "ωB97M(2)": 516.2, "CCSD(T)": 495.3}, "agreement": "The 5 values agree on its sign. They span 52 kJ/mol, or 11% of ωB97M-V's.", "its_parts_kJ_per_mol": {"ωB97M-V electronic energy": 481.6, "spin–orbit shift": -1.7, "PBE0-D3(BJ) zero-point energy": -9.6, "heating to 298 K": 4.3}, "PBE0-D3(BJ)_entropy_at_298_K_J_per_mol_K": 161, "ωB97M-V_Gibbs_energy_at_1_bar_kJ_per_mol": {"298 K": 427, "500 K": 394, "700 K": 361}, "D3(BJ)_dispersion's_part_of_PBE0's_value_kJ_per_mol": 3.2}, "the_broken_bond_in_PBE0-D3(BJ)": {"ligand": "F", "distances_Å": {"V–F": 1.736}, "bond_order": 0.78, "relaxed_force_constant_N_per_m": 447, "ligand's_intrinsic_charge_e": -0.49, "ligand's_Bader_charge_e": -0.62, "electronic_energy_to_part_the_unrelaxed_fragments_kJ_per_mol": 519, "their_relaxation_afterwards_kJ_per_mol": {"the rest": -33, "the ligand": 0}}, "ceilings_on_the_rate": {"method": "A rough ceiling, as no path was searched: the equilibrium constant, times the rate at which the two products would rejoin if every collision of hard spheres 5 Å across did so, and at most kT/h. A barrier to rejoining, a change of spin or the need to line up makes the real rate lower, perhaps by powers of ten. It's the forward rate alone, in the high-pressure limit, so a small molecule at a reactor's pressure can be far slower, and a surface far faster. The rates aren't checked against measurements, and an error of 10 kJ/mol changes one 8-fold at 300 °C. The methods share their entropies, whose error can be tenfold too, and isn't in the spread.", "200 °C": {"log10_of_the_rate_per_s": {"ωB97M-V": -34.0, "PBE0-D3(BJ)": -34.4, "r²SCAN-D4": -39.7, "ωB97M(2)": -38.6, "CCSD(T)": -36.3}, "spread_across_methods_in_powers_of_ten": 5.7, "in_ωB97M-V": {"set_by": "the products' parting", "ΔH_kJ_per_mol": 475, "log10_of_the_prefactor_of_exp(−ΔH/RT)_per_s": 18.5}}, "300 °C": {"log10_of_the_rate_per_s": {"ωB97M-V": -24.9, "PBE0-D3(BJ)": -25.2, "r²SCAN-D4": -29.6, "ωB97M(2)": -28.7, "CCSD(T)": -26.8}, "spread_across_methods_in_powers_of_ten": 4.7, "in_ωB97M-V": {"set_by": "the products' parting", "ΔH_kJ_per_mol": 476, "log10_of_the_prefactor_of_exp(−ΔH/RT)_per_s": 18.5}}, "400 °C": {"log10_of_the_rate_per_s": {"ωB97M-V": -18.5, "PBE0-D3(BJ)": -18.8, "r²SCAN-D4": -22.5, "ωB97M(2)": -21.7, "CCSD(T)": -20.1}, "spread_across_methods_in_powers_of_ten": 4.0, "in_ωB97M-V": {"set_by": "the products' parting", "ΔH_kJ_per_mol": 476, "log10_of_the_prefactor_of_exp(−ΔH/RT)_per_s": 18.4}}}, "species": [{"species": "V(NtBu)F3", "name": "(tert-butylimido)trifluorovanadium", "formula": "C4H9F3NV", "spin": "singlet", "starts_relaxed": {"by the learned potential": 24, "by DFT, until clearly higher": 2}, "in_PBE0-D3(BJ)": {"bonds_to_the_centre": [{"ligand": "NtBu", "count": 1, "distances_Å": {"V–N": 1.591}, "bond_order": 2.21, "relaxed_force_constant_N_per_m": 810, "ligand's_intrinsic_charge_e": -0.11}, {"ligand": "F", "count": 3, "distances_Å": {"V–F": 1.736}, "bond_order": 0.78, "relaxed_force_constant_N_per_m": 447, "ligand's_intrinsic_charge_e": -0.49}], "angles_degrees": {"F–V–F": [111], "F–V–N": [107, 108]}, "centre's_charge_e": {"intrinsic": 1.57, "Bader": 2.28}, "dipole_moment_D": 3.99, "highest_filled_level_eV": -8.52, "orbital_gap_eV": 5.92, "zero_point_energy_kJ_per_mol": 352.2, "entropy_at_298_K_J_per_mol_K": 434, "strongest_harmonic_infrared_bands_[cm⁻¹,km/mol]": [[716, 155], [780, 388], [1331, 211], [3057, 40], [3148, 43]], "atoms_Å": "V 0.000 0.000 0.000; C -0.411 -3.749 -0.306; C 0.808 -2.863 -0.554; C 1.945 -3.220 0.401; C 1.266 -2.962 -2.007; N 0.426 -1.503 -0.299; H -1.227 -3.478 -0.976; H -0.145 -4.792 -0.486; H -0.757 -3.649 0.723; H 2.800 -2.562 0.245; H 1.620 -3.129 1.437; H 2.259 -4.250 0.223; H 0.463 -2.672 -2.686; H 2.123 -2.313 -2.186; H 1.556 -3.991 -2.228; F -1.486 -0.051 0.896; F -0.208 0.798 -1.528; F 1.273 0.728 0.929"}}, {"species": "V(NtBu)F2", "name": "(tert-butylimido)difluorovanadium", "formula": "C4H9F2NV", "spin": "doublet", "⟨S²⟩_in_ωB97M-V": 0.786, "starts_relaxed": {"by the learned potential": 32, "by DFT, until clearly higher": 1}, "in_PBE0-D3(BJ)": {"bonds_to_the_centre": [{"ligand": "NtBu", "count": 1, "distances_Å": {"V–N": 1.618}, "bond_order": 2.12, "relaxed_force_constant_N_per_m": 702, "ligand's_intrinsic_charge_e": -0.27}, {"ligand": "F", "count": 2, "distances_Å": {"V–F": 1.762}, "bond_order": 0.71, "relaxed_force_constant_N_per_m": 402, "ligand's_intrinsic_charge_e": -0.55}], "angles_degrees": {"F–V–F": [129], "F–V–N": [115]}, "centre's_charge_e": {"intrinsic": 1.38, "Bader": 1.95}, "centre's_intrinsic_spin_population": 1.26, "dipole_moment_D": 2.71, "highest_filled_level_eV": -7.51, "orbital_gap_eV": 4.94, "zero_point_energy_kJ_per_mol": 342.5, "entropy_at_298_K_J_per_mol_K": 437, "strongest_harmonic_infrared_bands_[cm⁻¹,km/mol]": [[674, 154], [772, 214], [1305, 195], [3052, 53], [3142, 56]], "atoms_Å": "V 0.000 0.000 0.000; C -0.316 -3.740 -0.788; C 0.910 -2.843 -0.633; C 1.786 -3.326 0.522; C 1.717 -2.808 -1.930; N 0.484 -1.506 -0.339; H -0.951 -3.382 -1.599; H -0.010 -4.764 -1.012; H -0.903 -3.746 0.131; H 2.655 -2.677 0.642; H 1.222 -3.328 1.456; H 2.133 -4.342 0.326; H 1.104 -2.440 -2.754; H 2.585 -2.157 -1.825; H 2.062 -3.814 -2.180; F 1.290 1.187 0.183; F -1.741 0.220 0.153"}}, {"species": "F", "name": "fluorine atom", "formula": "F", "smiles": "[F]", "spin": "doublet", "⟨S²⟩_in_ωB97M-V": 0.752}], "run_times": ["search over shapes, conformers and spins, with the learned potential OrbMol-v2, 2 runs (17 to 18 atoms): 54 to 107 s each on 4 vCPUs (AMD EPYC).", "PBE0-D3(BJ) relaxations and vibrations, in the DFT code, 2 runs (17 to 18 atoms): 260 to 285 s each on 8 vCPUs (AMD EPYC).", "single points in four functionals, with PBE0's charges and bond orders, in the DFT code, 2 runs (17 to 18 atoms): 171 to 252 s each on 8 vCPUs (AMD EPYC).", "PBE0-D3(BJ) relaxations and vibrations, in the DFT code (1 atoms): 4 s on 4 vCPUs (AMD EPYC).", "single points in four functionals, with PBE0's charges and bond orders, in the DFT code (1 atoms): 3 s on 4 vCPUs (AMD EPYC).", "CCSD(T) in a triple-zeta basis, and MP2 in a quadruple-zeta one, in the DFT code (18 atoms): 1,022 s on 16 vCPUs (AMD EPYC).", "CCSD(T) in a triple-zeta basis, and MP2 in a quadruple-zeta one, in the DFT code, in which at least one calculation stopped for want of memory (17 atoms): 764 s on 16 vCPUs (AMD EPYC).", "CCSD(T) in a triple-zeta basis, and MP2 in a quadruple-zeta one, in the DFT code (17 atoms): 2,372 s on 32 vCPUs (AMD EPYC).", "CCSD(T) in a triple-zeta basis, and MP2 in a quadruple-zeta one, in the DFT code (1 atoms): 4 s on 4 vCPUs (AMD EPYC).", "PBE0-D3(BJ) single points of the two unrelaxed fragments, in the DFT code (17 atoms): 33 s on 4 vCPUs (AMD EPYC)."]}